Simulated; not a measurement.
{"formula": "Pt3Ge0.75Al0.25", "space_group": "I4/mcm", "property": "random alloy", "of": {"alloy": "Pt3Ge1-xAlx", "x": 0.25}, "method": {"name": "r²SCAN on a special quasirandom cell of 64 atoms, at 0 K and without the entropy of mixing", "program": "The DFT code, and icet 4.0 for the arrangement", "known_error": "We have no test on such alloys, and in our tests on eight alloys of two metals, the mixing energy missed the measured or fitted one by 17 meV per atom on average, and by 48 in Cu–Au."}, "notes": ["Neither end member was found to have moments, and the cell was calculated without spin.", "The cell holds only 4 Al atoms, so it is a rough stand-in for a random alloy."], "caution": "Some of these results are doubtful; see the notes after them.", "structure": {"cell": {"a": 5.553, "c": 7.887}, "sites": [["Pt", "4a", 0, 0, 0.25], ["Pt", "8h", 0.1969, 0.6969, 0], [{"Ge": 0.75, "Al": 0.25}, "4b", 0, 0.5, 0.25]], "relaxed_in": "r²SCAN", "starting_structure": "one between the relaxed Pt3Ge and Pt3Al, both begun in the structure of Pt3Ge, which is a calculated one from the Materials Project"}, "values": {"mixing_energy_meV_per_atom": -6.9, "interaction_parameter_eV_per_shared_site": -0.148, "formation_energy_eV_per_atom": -0.42, "density_g_per_cm3": 17.66, "volume_Å3_per_atom": 15.19, "volume_above_vegards_law_percent": 0.4}, "ground_state": {"method": "r²SCAN", "program": "dft", "energy_above_hull_meV_per_atom": 9}, "notes_on_the_results": {"notes": ["The cell didn't keep the structure that is given, since the atoms of one kind of site moved 0.17 Å together, so its values are those of a distorted form.", "By a learned potential, Pt3Ge would distort in this structure and gain 15 meV per atom. Its energy and volume leave that out, while the alloy's cell was free to distort, so the mixing energy may be too low, and the departure from Vegard's law may be the distortion's.", "By a learned potential, Pt3Al would distort in this structure and gain 6 meV per atom. Its energy and volume leave that out, while the alloy's cell was free to distort, so the mixing energy may be too low, and the departure from Vegard's law may be the distortion's.", "Among measured and predicted phases the hull is of Pt2Ge (I4/mmm), Pt8Al (I4/mmm) and Pt3Al (P4/mbm), and lies 16 meV per atom below the end members in this structure, from which the mixing energy is taken.", "The mixing energy takes the end members on the cell's own k-points, and would be −6.9 meV per atom with them on their usual meshes. In our tests on small cells of metals, the k-points left errors of up to 4 meV per atom in the mixing energy.", "The structure is the supercell's average, in Pt3Ge's symmetry, and the atoms lie up to 0.24 Å from its sites. A learned potential took the relaxation's first steps, and DFT finished it.", "The formation energy is relative to fcc Pt, diamond Ge and fcc Al."]}, "run_times": {"this_property": ["r²SCAN single point, 5 runs (8 atoms): from 8 s (75 k-points, spin-polarised) to 15 s (9×9×9 k-mesh) on 4 vCPUs (AMD EPYC), summing to 57 s.", "r²SCAN relaxation (8 atoms, 7×7×7 k-mesh, 7 steps): 16 s on 4 vCPUs (AMD EPYC).", "r²SCAN single point with band energies, 3 runs (8 atoms, 7×7×7 k-mesh): from 9 s (bands at 13 k-points) to 21 s (bands at 163 k-points) on 4 vCPUs (AMD EPYC), summing to 40 s.", "r²SCAN single point with band energies (8 atoms, 7×7×7 k-mesh, bands at 572 k-points): 16 s on 16 vCPUs (AMD EPYC).", "r²SCAN single point with density of states (8 atoms, 6×6×6 k-mesh, 12×12×12 k-mesh for the density of states): 14 s on 4 vCPUs (AMD EPYC).", "r²SCAN+SOC single point with density of states (8 atoms, 6×6×6 k-mesh, 12×12×12 k-mesh for the density of states): 13 s on 16 vCPUs (AMD EPYC).", "r²SCAN+SOC single point with band energies (8 atoms, 6×6×6 k-mesh, bands at 10 k-points): 10 s on 16 vCPUs (AMD EPYC).", "The learned potential PET-MAD, first guess at the structure, which DFT may not use (8 atoms): 13 s on 4 vCPUs (AMD EPYC).", "r²SCAN single point, 8 runs (8 atoms): from 9 s (75 k-points, spin-polarised) to 25 s (7×7×7 k-mesh, spin-polarised, light settings) on 4 vCPUs, summing to 2.4 min.", "r²SCAN single point (64 atoms, 5×5×5 k-mesh): 4.1 min on 16 vCPUs (Intel Xeon).", "r²SCAN relaxation, 2 runs (8 atoms, 6 steps): 16 s (7×7×7 k-mesh) and 28 s (5×5×5 k-mesh) on 4 vCPUs (Intel Xeon).", "r²SCAN relaxation (64 atoms, 60 k-points, 5 steps): 6.5 min on 16 vCPUs (Intel Xeon).", "r²SCAN single point with band energies (8 atoms, 7×7×7 k-mesh, bands at 163 k-points): 30 s on 4 vCPUs (Intel Xeon).", "The learned potential PET-MAD, relaxations of the shaken end members, with the choice of their supercell (64 atoms): 1.9 min on 4 vCPUs (AMD EPYC).", "icet and the learned potential PET-MAD, search for a special quasirandom structure, and its relaxation to start DFT from (64 atoms): 78 s on 4 vCPUs (AMD EPYC).", "Together these used 3.6 vCPU-hours.", "Of these, the runs added for a random alloy's supercell (methods run: r²SCAN, a learned potential) used 3.5 vCPU-hours.", "A calculation may also rest on runs that weren't added for it.", "Its runs, timed or not, include those on its pure end members."]}}